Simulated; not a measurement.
{"formula": "K3AlAs2", "space_group": "P-1", "property": "electric field gradients and quadrupole couplings", "method": {"name": "r²SCAN+rVV10", "program": "dft", "known_error": "In our tests on 74 crystals, 83 quadrupole couplings of various elements lay typically 10% from the measured ones, and within 25% four times in five, though small ones can be far off."}, "notes": ["The gradients are for atoms at rest. Vzz is the tensor's principal value of largest size. A coupling is the size of eQVzz/h, for the isotope's tabulated quadrupole moment Q (Stone, IAEA, INDC(NDS)-0833, 2021). A site's number counts its element's sites in the structure's order."], "caution": "Some of these results are doubtful; see the notes after them.", "structure": {"cell": {"a": 8.983, "b": 12.05, "c": 15.443, "alpha": 96.96, "beta": 106.77, "gamma": 108}, "sites": [["K", "2i", 0.0122, 0.2611, 0.317], ["K", "2i", 0.0182, 0.101, 0.6941], ["K", "2i", 0.0698, 0.3923, 0.5897], ["K", "2i", 0.1531, 0.5812, 0.9757], ["K", "2i", 0.1701, 0.0747, 0.1562], ["K", "2i", 0.2157, 0.5809, 0.257], ["K", "2i", 0.3061, 0.8743, 0.9796], ["K", "2i", 0.3323, 0.7443, 0.6179], ["K", "2i", 0.3847, 0.3994, 0.8519], ["K", "2i", 0.3994, 0.8793, 0.4155], ["K", "2i", 0.4198, 0.0698, 0.7543], ["K", "2i", 0.4643, 0.4178, 0.3086], ["Al", "2i", 0.0867, 0.2318, 0.9468], ["Al", "2i", 0.1683, 0.1109, 0.5098], ["Al", "2i", 0.4173, 0.3559, 0.5088], ["Al", "2i", 0.4287, 0.2815, 0.0771], ["As", "2i", 0.1337, 0.9061, 0.54], ["As", "2i", 0.172, 0.7942, 0.1586], ["As", "2i", 0.2269, 0.373, 0.0948], ["As", "2i", 0.2775, 0.1284, 0.9315], ["As", "2i", 0.2852, 0.5112, 0.4614], ["As", "2i", 0.3023, 0.6635, 0.8147], ["As", "2i", 0.3071, 0.1582, 0.3916], ["As", "2i", 0.3661, 0.2797, 0.646]], "relaxed_in": "r²SCAN+rVV10", "starting_structure": "a measured one from the Crystallography Open Database"}, "values": {"sites": {"K1": {"Vzz_1e21_V_per_m2": 2.71, "asymmetry": 0.85, "isotope": "39K", "quadrupole_coupling_size_MHz": 3.96, "highest_NQR_line_MHz": 2.21}, "K2": {"Vzz_1e21_V_per_m2": 2.11, "asymmetry": 0.66, "isotope": "39K", "quadrupole_coupling_size_MHz": 3.07, "highest_NQR_line_MHz": 1.64}, "K3": {"Vzz_1e21_V_per_m2": -2.15, "asymmetry": 0.71, "isotope": "39K", "quadrupole_coupling_size_MHz": 3.13, "highest_NQR_line_MHz": 1.69}, "K4": {"Vzz_1e21_V_per_m2": 2.67, "asymmetry": 0.54, "isotope": "39K", "quadrupole_coupling_size_MHz": 3.9, "highest_NQR_line_MHz": 2.04}, "K5": {"Vzz_1e21_V_per_m2": 2.45, "asymmetry": 0.31, "isotope": "39K", "quadrupole_coupling_size_MHz": 3.57, "highest_NQR_line_MHz": 1.81}, "K6": {"Vzz_1e21_V_per_m2": -2.88, "asymmetry": 0.35, "isotope": "39K", "quadrupole_coupling_size_MHz": 4.19, "highest_NQR_line_MHz": 2.14}, "K7": {"Vzz_1e21_V_per_m2": 2.7, "asymmetry": 0.73, "isotope": "39K", "quadrupole_coupling_size_MHz": 3.93, "highest_NQR_line_MHz": 2.13}, "K8": {"Vzz_1e21_V_per_m2": 1.2, "asymmetry": 0.27, "isotope": "39K", "quadrupole_coupling_size_MHz": 1.75, "highest_NQR_line_MHz": 0.885}, "K9": {"Vzz_1e21_V_per_m2": 1.75, "asymmetry": 0.75, "isotope": "39K", "quadrupole_coupling_size_MHz": 2.55, "highest_NQR_line_MHz": 1.39}, "K10": {"Vzz_1e21_V_per_m2": -2.64, "asymmetry": 0.99, "isotope": "39K", "quadrupole_coupling_size_MHz": 3.84, "highest_NQR_line_MHz": 2.21}, "K11": {"Vzz_1e21_V_per_m2": -1.75, "asymmetry": 0.61, "isotope": "39K", "quadrupole_coupling_size_MHz": 2.55, "highest_NQR_line_MHz": 1.35}, "K12": {"Vzz_1e21_V_per_m2": -2.48, "asymmetry": 0.87, "isotope": "39K", "quadrupole_coupling_size_MHz": 3.62, "highest_NQR_line_MHz": 2.03}, "Al1": {"Vzz_1e21_V_per_m2": 5.4, "asymmetry": 0.49, "isotope": "27Al", "quadrupole_coupling_size_MHz": 19.1, "highest_NQR_line_MHz": 5.5}, "Al2": {"Vzz_1e21_V_per_m2": 0.191, "asymmetry": 0.89, "isotope": "27Al", "quadrupole_coupling_size_MHz": 0.677, "highest_NQR_line_MHz": 0.182}, "Al3": {"Vzz_1e21_V_per_m2": 0.62, "asymmetry": 0.07, "isotope": "27Al", "quadrupole_coupling_size_MHz": 2.19, "highest_NQR_line_MHz": 0.656}, "Al4": {"Vzz_1e21_V_per_m2": 5.11, "asymmetry": 0.48, "isotope": "27Al", "quadrupole_coupling_size_MHz": 18.1, "highest_NQR_line_MHz": 5.21}, "As1": {"Vzz_1e21_V_per_m2": 5.04, "asymmetry": 0.76, "Vzz_axis": "at 55° to its shortest bond (to Al)", "isotope": "75As", "quadrupole_coupling_size_MHz": 37.9, "highest_NQR_line_MHz": 20.7}, "As2": {"Vzz_1e21_V_per_m2": -9.25, "asymmetry": 0.22, "Vzz_axis": "at 88° to its shortest bond (to Al)", "isotope": "75As", "quadrupole_coupling_size_MHz": 69.6, "highest_NQR_line_MHz": 35.1}, "As3": {"Vzz_1e21_V_per_m2": 4.13, "asymmetry": 0.62, "Vzz_axis": "at 90° to its shortest bond (to Al)", "isotope": "75As", "quadrupole_coupling_size_MHz": 31.1, "highest_NQR_line_MHz": 16.5}, "As4": {"Vzz_1e21_V_per_m2": 3.9, "asymmetry": 0.25, "Vzz_axis": "at 41° to its shortest bond (to Al)", "isotope": "75As", "quadrupole_coupling_size_MHz": 29.3, "highest_NQR_line_MHz": 14.8}, "As5": {"Vzz_1e21_V_per_m2": -10.2, "asymmetry": 0.41, "Vzz_axis": "at 90° to its shortest bond (to Al)", "isotope": "75As", "quadrupole_coupling_size_MHz": 76.5, "highest_NQR_line_MHz": 39.3}, "As6": {"Vzz_1e21_V_per_m2": -11.8, "asymmetry": 0.16, "Vzz_axis": "at 85° to its shortest bond (to Al)", "isotope": "75As", "quadrupole_coupling_size_MHz": 88.4, "highest_NQR_line_MHz": 44.4}, "As7": {"Vzz_1e21_V_per_m2": -8.08, "asymmetry": 0.36, "Vzz_axis": "at 89° to its shortest bond (to Al)", "isotope": "75As", "quadrupole_coupling_size_MHz": 60.8, "highest_NQR_line_MHz": 31.0}, "As8": {"Vzz_1e21_V_per_m2": -8.01, "asymmetry": 0.15, "Vzz_axis": "at 83° to its shortest bond (to Al)", "isotope": "75As", "quadrupole_coupling_size_MHz": 60.2, "highest_NQR_line_MHz": 30.2}}}, "ground_state": {"method": "r²SCAN+rVV10", "program": "dft", "energy_above_hull_meV_per_atom": 0, "magnetic_order": "none"}, "notes_on_the_results": {"notes": ["By Löwdin's projections, As2's p orbital along the axis of Vzz holds 1.65 electrons, and the two across it 1.41 each on average; As5's p orbital along the axis of Vzz holds 1.67 electrons, and the two across it 1.38 each on average; As6's p orbital along the axis of Vzz holds 1.65 electrons, and the two across it 1.40 each on average. These counts move charge from anions to cations, so they compare only between sites with like neighbours, and to about 0.03 electron. In our tests such counts followed large changes of a gradient, but not always those of about 10%.", "Where the asymmetry is near 1, Vzz's sign and axis say little.", "The remaining notes are on the crystal's structure and ground state.", "At its size, the gap in r²SCAN+rVV10 is typically 20 to 40% too narrow, by our tests, and can be under half the real one."]}, "run_times": {"this_property": ["r²SCAN+rVV10 single point with electric field gradients (48 atoms, 30 k-points): 57 s on 16 vCPUs (AMD EPYC).", "r²SCAN+rVV10 single point (48 atoms, 30 k-points): 86 s on 16 vCPUs (AMD EPYC).", "Together these used 38 vCPU-minutes."]}}